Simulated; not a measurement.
{"formula": "Hf2N2S", "space_group": "P6_3/mmc", "property": "effective masses", "method": {"name": "r²SCAN without spin–orbit coupling or phonons, as the bare bands' conductivity masses, averaged over each edge's carriers at 300 K", "program": "The DFT code and BoltzTraP2 26.3.1", "known_error": "In our tests against HSE06 with spin–orbit coupling, r²SCAN's mean masses were 8% off for the electrons of 12 semiconductors and 13% off for the holes of nine, which were mostly too light."}, "notes": ["A carrier's mass is the harmonic mean over directions.", "The distance to the next band is the least at one k-point, among the states within 0.1 eV of the edge.", "The remaining notes are on the crystal's structure and ground state.", "The gap in r²SCAN is typically 20 to 30% too narrow, by our tests."], "values": {"electron_mass_mₑ": 0.45, "electron_masses_by_direction_mₑ": {"in the ab plane": 0.37, "along c": 0.8}, "electron_density_of_states_mass_mₑ": 0.75, "effective_density_of_conduction_states_at_300_K_per_cm3": 1.6e+19, "conduction_bottom_at": "K", "distance_to_the_next_conduction_band_eV": 0.43, "hole_mass_mₑ": 0.48, "hole_masses_by_direction_mₑ": {"in the ab plane": 0.59, "along c": 0.35}, "hole_density_of_states_mass_mₑ": 0.48, "effective_density_of_valence_states_at_300_K_per_cm3": 8.3e+18, "valence_top_at": "Γ", "distance_to_the_next_valence_band_eV": 0.76}, "structure": {"cell": {"a": 3.581, "c": 12.791}, "sites": [["Hf", "4f", "1/3", "2/3", 0.1021], ["N", "4f", "1/3", "2/3", 0.5678], ["S", "2b", 0, 0, 0.25]], "relaxed_in": "r²SCAN", "starting_structure": "a calculated one from the Open Quantum Materials Database"}, "ground_state": {"method": "r²SCAN", "program": "dft", "energy_above_hull_meV_per_atom": 0, "magnetic_order": "none"}, "run_times": {"this_property": ["r²SCAN single point with band energies, 4 runs (10 atoms, 98 k-points): from 10 s (bands at 14 k-points) to 16 s (bands at 98 k-points) on 4 vCPUs (AMD EPYC), summing to 52 s.", "r²SCAN single point with band energies, 2 runs (10 atoms, 98 k-points, bands at 320 k-points): 10 to 11 s each on 16 vCPUs.", "BoltzTraP2, band interpolation and Boltzmann transport (10 atoms, 3 bands, 236 irreducible k-points): 29 s on 4 vCPUs (AMD EPYC).", "Together these used 11 vCPU-minutes."]}}